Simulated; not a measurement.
{"formula": "MgAu14Sn", "space_group": "Amm2", "property": "Mössbauer parameters", "of": {"nucleus": "119Sn"}, "method": {"name": "r²SCAN", "program": "dft", "known_error": "In our tests its isomer shifts missed 27 measured ones by 0.12 mm/s on average, and its splittings were typically a quarter off, and too large for tin(II)."}, "notes": ["The parameters are for atoms at rest. Velocities are for the γ ray of 23.87 keV. The splitting has the sign of eQVzz, for the excited level's tabulated quadrupole moment Q of −132 mb (Stone, IAEA, INDC(NDS)-0833, 2021).", "The isomer shift is against CaSnO₃ or SnO₂, from the density at the nucleus by a straight line that is fitted to the measured shifts of 27 sites. How well it ranks similar crystals hasn't been tested.", "Spin–orbit coupling is left out, which can move the gradients at and beside Au and Sn. In our tests it moved some heavy elements' by next to nothing, and Bi's in Bi₂Se₃ by over half."], "structure": {"cell": {"a": 9.529, "b": 5.973, "c": 10.026}, "sites": [["Mg", "2a", 0, 0, 0], ["Au", "2b", 0.5, 0, -0.0038], ["Au", "2b", 0.5, 0, 0.4971], ["Au", "4c", 0.2464, 0, 0.8289], ["Au", "4c", 0.2557, 0, 0.3266], ["Au", "4d", 0, 0.2468, 0.252], ["Au", "4e", 0.5, 0.2461, 0.7462], ["Au", "8f", 0.2477, 0.2456, 0.077], ["Sn", "2a", 0, 0, 0.5036]], "relaxed_in": "r²SCAN", "starting_structure": "a calculated one from the Alexandria database"}, "values": {"sites": {"Sn": {"isomer_shift_mm_per_s": 2.03, "quadrupole_splitting_mm_per_s": 0.67, "Vzz_1e21_V_per_m2": -8.03, "asymmetry": 0.01, "Vzz_axis": "along b (towards a neighbouring Mg)"}}}, "ground_state": {"method": "r²SCAN", "program": "dft", "energy_above_hull_meV_per_atom": 50, "magnetic_order": "none"}, "notes_on_the_results": {"notes": ["By Löwdin's projections, Sn's valence shell holds 1.67 s and 3.17 p electrons, of which the p orbital along the axis of Vzz holds 1.15 electrons, and the two across it 1.01 each on average. These counts move charge from anions to cations, so they compare only between sites with like neighbours, and to about 0.03 electron. In our tests an imbalance of under 0.2 electron followed the gradient poorly. In a few test crystals an s electron was worth about +3.6 mm/s of shift, and a p electron −0.4."]}, "run_times": {"this_property": ["r²SCAN single point with electric field gradients, 2 runs (16 atoms): 50 s (336 k-points) and 56 s (640 k-points) on 16 vCPUs (Intel Xeon).", "r²SCAN single point (16 atoms, 864 k-points): 2.9 min on 16 vCPUs (Intel Xeon).", "Together these used 74 vCPU-minutes."]}}